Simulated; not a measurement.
{"formula": "YSc2Rh", "space_group": "Pnma", "property": "plasma frequency and Fermi velocity", "method": {"name": "r²SCAN", "program": "The DFT code and BoltzTraP2 26.3.1", "known_error": "In our tests on 28 metals, its plasma frequencies missed the measured ones by 13% in the median and were mostly too high, most of all in the magnets Fe and FeSn, at 1.7 and 2.6 times the measured."}, "notes": ["BoltzTraP2 interpolated the bands from 1730 irreducible k-points. The sums over the Fermi surface are at 300 K, without spin–orbit coupling. The plasma frequency is Drude's, unscreened. All electrons are taken to have one mean free path λ, which isn't calculated. Correlations that make electrons heavier are left out.", "These are the figures of the magnetic order that is given, and can change much with that order."], "caution": "The crystal's structure or ground state is in some doubt; see the notes after the results.", "values": {"plasma_frequency_eV": 1.84, "rms_fermi_velocity_1e5_m_per_s": 1.8, "resistivity_times_mean_free_path_1e-16_ohm_m2": 28.4, "lowest_plasma_frequency_eV": 1.75, "highest_plasma_frequency_eV": 1.89, "resistivity_times_mean_free_path_along_best_axis_1e-16_ohm_m2": 26.2, "resistivity_times_mean_free_path_along_worst_axis_1e-16_ohm_m2": 31.6, "spin_polarisation_of_current_percent": -5}, "structure": {"cell": {"a": 6.904, "b": 8.939, "c": 6.03}, "sites": [["Y", "4c", 0.0324, 0.25, 0.124], ["Sc", "8d", 0.1735, 0.0625, 0.6652], ["Rh", "4c", 0.3867, 0.25, 0.9196]], "relaxed_in": "r²SCAN", "starting_structure": "a calculated one from the Alexandria database"}, "ground_state": {"method": "r²SCAN", "program": "dft", "energy_above_hull_meV_per_atom": 23, "magnetic_order": "ferromagnetic"}, "notes_on_the_results": {"notes": ["The plasma frequency is 1.89 eV along b, 1.86 along a and 1.75 along c, with a root mean square of 1.84.", "The resistivity times λ is 26.2 × 10⁻¹⁶ Ω m² along b, 27.9 along a and 31.6 along c, with a harmonic mean of 28.4.", "The mean plasma frequency is 1.27 eV for the majority spin and 1.33 eV for the minority spin, which add in squares. In these sums the two spins have 0.39 and 0.53 states per eV and atom, with root-mean-square velocities of 1.92 and 1.71 × 10⁵ m/s. With one relaxation time, the current's spin polarisation is 5%, in favour of the minority spin.", "The remaining notes are on the crystal's structure and ground state.", "DFT often gives a metal weak moments that the real one lacks, so this one's may not be real."]}, "run_times": {"this_property": ["r²SCAN single point with band energies, 13 runs (16 atoms, 240 k-points, spin-polarised): from 67 s (bands at 45 k-points) to 1.9 min (bands at 320 k-points) on 16 vCPUs (AMD EPYC), summing to 20 min.", "BoltzTraP2, band interpolation and Boltzmann transport, 5 runs (16 atoms): from 4 s (25 bands, 45 irreducible k-points) to 26 s (26 bands, 1,730 irreducible k-points) on 4 vCPUs (Intel Xeon), summing to 44 s.", "Together these used 5.3 vCPU-hours."]}}